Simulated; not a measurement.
{"formula": "Ba3MnSn2O9", "space_group": "P-3m1", "property": "electric field gradients and quadrupole couplings", "method": {"name": "r²SCAN+U (U = 1.7 eV on Mn)", "program": "dft", "known_error": "In our tests on 74 crystals, none a known magnet or with a U, 83 quadrupole couplings lay typically 10% from the measured ones, but small ones can be far off, and in four salts with nearly degenerate d orbitals Fe's Mössbauer splittings were mostly 1.6 to 3 times too large."}, "notes": ["The gradients are for atoms at rest. Vzz is the tensor's principal value of largest size. A coupling is the size of eQVzz/h, for the isotope's tabulated quadrupole moment Q (Stone, IAEA, INDC(NDS)-0833, 2021). A site's number counts its element's sites in the structure's order.", "Spin–orbit coupling is left out, which can move the gradients at and beside Sn. In our tests it moved some heavy elements' by next to nothing, and Bi's in Bi₂Se₃ by over half.", "The gradients are those of the magnetic state, whose order, uneven filling of the orbitals or slight distortion can give a site a gradient or an asymmetry that the structure's symmetry forbids. Where it makes a site's atoms differ, the largest is given. An NQR line leaves out the hyperfine field of that order, which would split it.", "The remaining notes are on the crystal's structure and ground state.", "In our tests on oxides, the gap in r²SCAN with a U missed measured ones by 0.5 eV on average, and was about as often too wide as too narrow.", "r²SCAN+U can choose the wrong magnetic order, or give one to a crystal that really has none."], "values": {"sites": {"Ba1": {"Vzz_1e21_V_per_m2": -1.9, "asymmetry": 0.0, "isotope": "137Ba", "quadrupole_coupling_size_MHz": 10.9, "highest_NQR_line_MHz": 5.43}, "Ba2": {"Vzz_1e21_V_per_m2": 1.07, "asymmetry": 0.02, "isotope": "137Ba", "quadrupole_coupling_size_MHz": 6.08, "highest_NQR_line_MHz": 3.04}, "Mn": {"Vzz_1e21_V_per_m2": 0.28, "asymmetry": 0.02, "Vzz_axis": "along c", "isotope": "55Mn", "quadrupole_coupling_size_MHz": 2.25, "highest_NQR_line_MHz": 0.676}, "Sn": {"Vzz_1e21_V_per_m2": -0.29, "asymmetry": 0.01}, "O1": {"Vzz_1e21_V_per_m2": 11.3, "asymmetry": 0.01, "isotope": "17O", "quadrupole_coupling_size_MHz": 6.97, "highest_NQR_line_MHz": 2.09}, "O2": {"Vzz_1e21_V_per_m2": 12.6, "asymmetry": 0.01, "isotope": "17O", "quadrupole_coupling_size_MHz": 7.78, "highest_NQR_line_MHz": 2.33}}}, "structure": {"cell": {"a": 5.736, "c": 7.024}, "sites": [["Ba", "1a", 0, 0, 0], ["Ba", "2d", "1/3", "2/3", 0.337], ["Mn", "1b", 0, 0, 0.5], ["Sn", "2d", "1/3", "2/3", 0.8272], ["O", "3e", 0.5, 0, 0], ["O", "6i", 0.1606, 0.8394, 0.6597]], "relaxed_in": "r²SCAN+U (U = 1.7 eV on Mn)", "starting_structure": "a calculated one from the Alexandria database"}, "ground_state": {"method": "r²SCAN+U", "program": "dft", "energy_above_hull_meV_per_atom": 49, "magnetic_order": "antiferromagnetic"}, "notes_on_the_results": {"notes": ["By Löwdin's projections, Mn's d orbitals hold 4.94 electrons, and dxy + dx²−y² − (dxz + dyz)/2 − dz² is 0.00, with z along the axis of Vzz. These counts move charge from anions to cations, so they compare only between sites with like neighbours, and to about 0.03 electron. A positive imbalance makes Vzz more positive, but uneven p orbitals, which aren't counted, often outweigh it."]}, "run_times": {"this_property": ["r²SCAN+U single point with electric field gradients (30 atoms, 144 k-points, spin-polarised): 65 s on 16 vCPUs (AMD EPYC).", "r²SCAN+U single point (30 atoms, 144 k-points, spin-polarised): 97 s on 16 vCPUs (AMD EPYC).", "Together these used 43 vCPU-minutes."]}}